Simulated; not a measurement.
{"formula": "Ni0.938Sn0.062O", "space_group": "Fm-3m", "property": "random alloy", "of": {"alloy": "Ni1-xSnxO", "x": 0.062}, "method": {"name": "r²SCAN+U (U = 2.4 eV on Ni) on a special quasirandom cell of 64 atoms, at 0 K and without the entropy of mixing; the gap is HSE06's without spin–orbit coupling, from that cell's highest filled level to its lowest empty one", "program": "The DFT code, and icet 4.0 for the arrangement", "known_error": "In our tests on 44 magnetic insulators of 3d metals, HSE06 missed the measured gap, mostly an edge of absorption, by 0.7 eV on average, and was usually too wide."}, "notes": ["The gap is that of one small arrangement, whose outermost levels may lie on a few atoms, so it can differ in a larger cell.", "In our tests two codes' mixing energies differed by up to 1.3 meV per atom, which here would be 0.04 eV in the interaction parameter.", "The cell's spins were started in the antiferromagnetic order that was found for NiO. No other start was tried, so a lower state may exist, and a real alloy's spins may be disordered. The mixing energy is taken from each end member's own lowest state, which for SnO has no moments.", "HSE06 can hold up the moments of an open d shell, and open a false gap in a compound that is really a metal, or make a real gap far too wide.", "r²SCAN+U can choose the wrong magnetic order for an end member, or give one to a crystal that really has none.", "The cell holds only 2 Sn atoms, so it is a rough stand-in for a random alloy.", "The distances are means over each shared site's 6 nearest atoms.", "The formation energy is relative to Ni's fitted energy, grey Sn and O₂'s fitted energy."], "caution": "Some of these results are doubtful; see the notes after them.", "values": {"band_gap_eV": 1.29, "mixing_energy_meV_per_atom": 54.7, "interaction_parameter_eV_per_shared_site": 1.867, "formation_energy_eV_per_atom": -1.153, "net_spin_moment_μB_per_atom": null, "mean_sizes_of_spin_moments_in_atomic_spheres_μB": {"Ni": 1.65}, "density_g_per_cm3": 6.8, "volume_Å3_per_atom": 9.58, "volume_above_vegards_law_percent": 0.6, "mean_nearest_neighbour_distances_Å": {"Ni–O": 2.11, "Sn–O": 2.32}}, "structure": {"cell": {"a": 4.247}, "sites": [[{"Ni": 0.938, "Sn": 0.062}, "4a", 0, 0, 0], ["O", "4b", 0.5, 0.5, 0.5]], "relaxed_in": "r²SCAN+U", "starting_structure": "one between the relaxed NiO and SnO, both begun in the structure of NiO, which is a measured one from the Crystallography Open Database"}, "ground_state": {"method": "r²SCAN+U", "program": "dft", "energy_above_hull_meV_per_atom": 111}, "notes_on_the_results": {"notes": ["By a learned potential, SnO would distort in this structure and gain 403 meV per atom. Its energy and volume leave that out, while the alloy's cell was free to distort, so the mixing energy may be too low, and the departure from Vegard's law may be the distortion's.", "Among measured and predicted phases the hull is of NiO (Fm-3m), SnO2 (P4_2/mnm) and Ni, and lies 56 meV per atom below the end members in this structure, from which the mixing energy is taken.", "The cell's net moment of 0.06 μB per atom doesn't count as a value, since it depends on how this one arrangement shares the atoms between the two directions of spin.", "The structure is the supercell's average, in NiO's symmetry, and the atoms lie up to 0.41 Å from its sites. A learned potential took the relaxation's first steps, and DFT finished it.", "The lowest calculated mixture of competing phases rests on the fitted energy of Ni, with which that metal's compounds are usually off by 0.1 eV for each of its atoms, and seldom by over 0.3. Alloys and other metal-rich compounds of Ni are left out in r²SCAN+U, and one of them might lower the mixture."]}, "run_times": {"this_property": ["r²SCAN+U single point, 10 runs: from 2 s (2 atoms, 8×8×8 k-mesh, light settings) to 7 s (4 atoms, 1,323 k-points, spin-polarised) on 4 vCPUs (Intel Xeon), summing to 35 s.", "r²SCAN+U relaxation, 2 runs (spin-polarised, 5 steps): 7 s (4 atoms, 256 k-points) and 10 s (2 atoms, 8×8×8 k-mesh) on 4 vCPUs (Intel Xeon).", "r²SCAN+U single point with band energies, 2 runs (4 atoms, 1,323 k-points, spin-polarised): 10 s (bands at 35 k-points) and 11 s (bands at 156 k-points) on 4 vCPUs (Intel Xeon).", "The learned potential PET-MAD, first guess at the structure, which DFT may not use (2 atoms): 14 s on 4 vCPUs (AMD EPYC).", "r²SCAN single point, 2 runs (2 atoms, 7×7×7 k-mesh, spin-polarised): 5 to 6 s each on 4 vCPUs (Intel Xeon).", "r²SCAN relaxation, 4 runs (2 atoms): from 5 s (8×8×8 k-mesh, 5 steps) to 6 s (11×11×11 k-mesh, 4 steps) on 4 vCPUs (Intel Xeon), summing to 22 s.", "r²SCAN single point with band energies, 6 runs (2 atoms, 11×11×11 k-mesh): from 4 s (bands at 23 k-points) to 9 s (bands at 628 k-points) on 4 vCPUs (Intel Xeon), summing to 34 s.", "The learned potential PET-OMat, relaxations of the shaken end members, with the choice of their supercell (64 atoms): 78 s on 4 vCPUs (AMD EPYC).", "icet and the learned potential PET-OMat, search for a special quasirandom structure, and its relaxation to start DFT from (64 atoms): 23 s on 4 vCPUs (AMD EPYC).", "r²SCAN+U relaxation, unconverged (64 atoms, 100 k-points, spin-polarised, 6 steps): 25 min on 16 vCPUs (Intel Xeon).", "r²SCAN+U relaxation (64 atoms, 100 k-points, spin-polarised, 3 steps): 13 min on 16 vCPUs (Intel Xeon).", "r²SCAN+U single point (64 atoms, 160 k-points, spin-polarised): 12 min on 16 vCPUs (Intel Xeon).", "r²SCAN+U single point with band energies, 4 runs (64 atoms, 160 k-points, spin-polarised): from 5.6 min (bands at 46 k-points) to 18 min (bands at 90 k-points) on 16 vCPUs, summing to 48 min.", "HSE06 single point with band energies (64 atoms, 8 k-points, bands at 1 k-point, spin-polarised): 3.5 min on 32 vCPUs (Intel Xeon).", "Together these used 28 vCPU-hours.", "Its runs, timed or not, include those on its pure end members."]}}